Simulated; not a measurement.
{"formula": "Tl2Mn2TiSe4", "space_group": "C2/m", "property": "magnetic ground state among collinear orders", "method": {"name": "r²SCAN", "program": "dft", "known_error": "On insulators without a U in our tests, it told rightly whether a magnet has a net moment or is an antiferromagnet in 124 of 135, missed measured ordered moments by 0.4 μB on average, and gave an order to 9 of 22 that really have none. Its competing phases and elements may have used any of our builds. Put on one zero, their energies agreed within 0.13 meV per atom in nine of ten, but about one magnetic run in fifty ended in another state."}, "notes": ["The moments are spins alone, and a site's is that within a sphere whose radius is about 0.4 of its atom's shortest bond.", "A label such as Se2 counts that element's sites, in the structure's order.", "The values with spin–orbit coupling rest on a further run, with no atom moved and the spins started along c. All the others leave it out."], "caution": "Some of these results are doubtful; see the notes after them.", "structure": {"cell": {"a": 14.635, "b": 3.968, "c": 7.868, "beta": 106.37}, "sites": [["Tl", "4i", 0.1278, 0, 0.5493], ["Mn", "4i", 0.3299, 0, 0.0261], ["Ti", "2a", 0, 0, 0], ["Se", "4i", 0.1972, 0, 0.1773], ["Se", "4i", 0.4905, 0, 0.2312]], "relaxed_in": "r²SCAN", "starting_structure": "a calculated one from the Alexandria database"}, "values": {"magnetic_order": "antiferromagnetic", "kind_of_order_is_decided_in_this_method": true, "net_moment_μB_per_formula_unit": 0.0, "site_moments_μB": {"Mn": [3.98, -3.98], "Ti": [1.27, -1.27], "Se2": [0.04, -0.04]}, "with_spin_orbit": {"sizes_of_spin_moments_μB": {"Mn": 3.98, "Ti": 1.26}}, "without_it_on_the_same_k_points": {"sizes_of_spin_moments_μB": {"Mn": 3.98, "Ti": 1.27}}, "list_of_orders": [{"order": "the ground state's order (spins opposed in all of the Mn–Mn pairs at 3.17 Å, none at 5.00 Å and all at 7.56 Å)", "energy_meV_per_magnetic_atom": -88}, {"order": "spins opposed in all of the Mn–Mn pairs at 3.17 Å, none at 5.00 Å and none at 7.56 Å", "energy_meV_per_magnetic_atom": -87}, {"order": "spins opposed in none of the Mn–Mn pairs at 3.17 Å, none at 5.00 Å and all at 7.56 Å", "energy_meV_per_magnetic_atom": -5.5}, {"order": "parallel spins on Mn with Ti opposed", "energy_meV_per_magnetic_atom": 0}]}, "ground_state": {"method": "r²SCAN", "program": "dft", "energy_above_hull_meV_per_atom": 31}, "notes_on_the_results": {"notes": ["By their coarse meshes of k-points, the list's energies can be several meV off.", "Spins are opposed in all of the Mn–Mn pairs at 3.01 Å and in all of the Mn–Ti pairs at 3.23 Å.", "This is the lowest state found from 28 collinear starts. The list's distances and energies, per Mn or Ti atom, are from rougher runs with fewer k-points, on the structure relaxed from parallel spins. With the two compared states relaxed and with the full k-points, this state lies 105 meV per Mn or Ti atom below the state whose large Mn spins are parallel. The list leaves out further states, from +16.6 up.", "The ground state's band edges weren't searched for again with spin–orbit coupling, so its gap with that may be too wide.", "Without a U, the gap in r²SCAN of a compound with moments on an open d shell can be several times too narrow."]}}